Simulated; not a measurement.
{"formula": "Cu3MnO6", "space_group": "Cmmm", "property": "electric field gradients and quadrupole couplings", "method": {"name": "r²SCAN+U (U = 3 eV on Cu and 1.7 eV on Mn)", "program": "dft", "known_error": "In our tests on 74 crystals, none a known magnet or with a U, 83 quadrupole couplings lay typically 10% from the measured ones, but small ones can be far off, and in four salts with nearly degenerate d orbitals Fe's Mössbauer splittings were mostly 1.6 to 3 times too large."}, "notes": ["The gradients are for atoms at rest. Vzz is the tensor's principal value of largest size. A coupling is the size of eQVzz/h, for the isotope's tabulated quadrupole moment Q (Stone, IAEA, INDC(NDS)-0833, 2021). A site's number counts its element's sites in the structure's order.", "The gradients are those of the magnetic state, whose order, uneven filling of the orbitals or slight distortion can give a site a gradient or an asymmetry that the structure's symmetry forbids. Where it makes a site's atoms differ, the largest is given. An NQR line leaves out the hyperfine field of that order, which would split it.", "The remaining notes are on the crystal's structure and ground state.", "r²SCAN+U can choose the wrong magnetic order, or give one to a crystal that really has none."], "caution": "Some of these results are doubtful; see the notes after them.", "structure": {"cell": {"a": 6.947, "b": 9.611, "c": 2.968}, "sites": [["Cu", "2a", 0, 0, 0], ["Cu", "4f", 0.25, 0.25, 0.5], ["Mn", "2b", 0.5, 0, 0], ["O", "4j", 0, 0.3665, 0.5], ["O", "8p", 0.1917, 0.1267, 0]], "relaxed_in": "r²SCAN+U (U = 3 eV on Cu and 1.7 eV on Mn)", "starting_structure": "a calculated one from the Alexandria database"}, "values": {"sites": {"Cu1": {"Vzz_1e21_V_per_m2": -5.59, "asymmetry": 0.21, "Vzz_axis": "along c", "isotope": "63Cu", "quadrupole_coupling_size_MHz": 29.8, "highest_NQR_line_MHz": 15.0}, "Cu2": {"Vzz_1e21_V_per_m2": 0.76, "asymmetry": 0.1, "Vzz_axis": "at 63° to its shortest bond (to O)", "isotope": "63Cu", "quadrupole_coupling_size_MHz": 4.06, "highest_NQR_line_MHz": 2.03}, "Mn": {"Vzz_1e21_V_per_m2": 2.78, "asymmetry": 0.85, "isotope": "55Mn", "quadrupole_coupling_size_MHz": 22.2, "highest_NQR_line_MHz": 6.02}, "O1": {"Vzz_1e21_V_per_m2": -1.9, "asymmetry": 0.4, "isotope": "17O", "quadrupole_coupling_size_MHz": 1.18, "highest_NQR_line_MHz": 0.343}, "O2": {"Vzz_1e21_V_per_m2": 7.87, "asymmetry": 0.89, "isotope": "17O", "quadrupole_coupling_size_MHz": 4.87, "highest_NQR_line_MHz": 1.31}}}, "ground_state": {"method": "r²SCAN+U", "program": "dft", "energy_above_hull_meV_per_atom": 162, "magnetic_order": "ferrimagnetic", "kind_of_order_is_decided_in_this_method": false}, "notes_on_the_results": {"notes": ["By Löwdin's projections, Cu1's d orbitals hold 9.20 electrons, and dxy + dx²−y² − (dxz + dyz)/2 − dz² is −0.63, with z along the axis of Vzz; Cu2's d orbitals hold 9.08 electrons, and dxy + dx²−y² − (dxz + dyz)/2 − dz² is −0.09, with z along the axis of Vzz. These counts move charge from anions to cations, so they compare only between sites with like neighbours, and to about 0.03 electron. A positive imbalance makes Vzz more positive, but uneven p orbitals, which aren't counted, often outweigh it.", "At Mn, O1 and O2, a coarser mesh of k-points may change the gradient by up to a quarter, or by 0.04 × 10²¹ V/m² where it is small.", "Where the asymmetry is near 1, Vzz's sign and axis say little.", "The remaining notes are on the crystal's structure and ground state.", "The electrons with a U may settle in several states, and this is the lowest that a search found in this cell.", "The crystal comes out as a metal with its U, which suits insulators: a U favours moments, and an order of charges or orbitals that would open a gap can be missed."]}, "run_times": {"this_property": ["r²SCAN+U single point with electric field gradients, 2 runs (10 atoms, spin-polarised): 51 s (1,782 k-points) and 2.0 min (3,840 k-points) on 16 vCPUs (AMD EPYC).", "r²SCAN+U single point (10 atoms, 882 k-points, spin-polarised): 42 s on 16 vCPUs (AMD EPYC).", "Together these used 56 vCPU-minutes."]}}